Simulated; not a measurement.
{"formula": "Mn2P3O10", "space_group": "P-1", "property": "refractive index and optical absorption", "method": {"name": "r²SCAN+U by independent particles, moved to HSE06's gap, without excitons, local fields, phonons or spin–orbit coupling", "program": "dft", "known_error": "We have no test on magnets, and in our tests on 54 other crystals with direct gaps over 1.2 eV, it missed the refractive index measured below the gap by 3% on average."}, "notes": ["In a magnet one shift for all transitions is crude, and those within an ion's own shell, which colour many such crystals, are missing.", "The onsets share the error of HSE06's gap. In our tests on 44 magnetic insulators of 3d metals, HSE06 missed the measured gap, mostly an edge of absorption, by 0.7 eV on average, and was usually too wide.", "Coordinates of k are in the reciprocal axes of the conventional cell.", "The remaining notes are on the crystal's structure and ground state.", "In our tests on oxides, the gap in r²SCAN with a U missed measured ones by 0.5 eV on average, and was about as often too wide as too narrow.", "r²SCAN+U can choose the wrong magnetic order, or give one to a crystal that really has none."], "values": {"refractive_index_at_long_wavelengths": 1.64, "electronic_permittivity": 2.68, "refractive_index_at_589_nm": 1.73, "refractive_index_at_589_nm_by_polarisation": {"at 48° from b": 1.59, "at 6° from c": 1.63, "at 34° from a": 1.93}, "birefringence_at_long_wavelengths": 0.198, "birefringence_at_589_nm": 0.339, "abbe_number": null, "onset_of_direct_absorption_at_1_per_μm_eV": 2.61, "onset_above_band_gap_eV": 0.09, "onset_of_direct_absorption_at_10_per_μm_eV": 2.77, "direct_absorption_at_589_nm_per_μm": 0, "efficiency_of_an_ideal_solar_cell_0.5_μm_thick_by_direct_absorption_percent": 10.0}, "structure": {"cell": {"a": 7.788, "b": 8.437, "c": 8.474, "alpha": 62.84, "beta": 70.95, "gamma": 72.27}, "sites": [["Mn", "2i", 0.0164, 0.2117, 0.2359], ["Mn", "2i", 0.48, 0.7411, 0.7995], ["P", "2i", 0.1887, 0.1017, 0.5668], ["P", "2i", 0.2262, 0.1051, 0.8894], ["P", "2i", 0.2949, 0.4064, 0.9059], ["O", "2i", 0.0273, 0.1809, 0.4743], ["O", "2i", 0.0732, 0.1196, 0.0495], ["O", "2i", 0.1269, 0.1743, 0.7271], ["O", "2i", 0.1332, 0.5369, 0.8329], ["O", "2i", 0.207, 0.8917, 0.6629], ["O", "2i", 0.2466, 0.3024, 0.1183], ["O", "2i", 0.3501, 0.2515, 0.8278], ["O", "2i", 0.3505, 0.9268, 0.9138], ["O", "2i", 0.3687, 0.1576, 0.455], ["O", "2i", 0.4666, 0.4795, 0.8585]], "relaxed_in": "r²SCAN+U (U = 1.7 eV on Mn)", "starting_structure": "a calculated one from the Materials Project"}, "ground_state": {"method": "r²SCAN+U", "program": "dft", "energy_above_hull_meV_per_atom": 43, "magnetic_order": "ferromagnetic"}, "notes_on_the_results": {"notes": ["Every transition is moved up by 1.23 eV, which makes the least direct gap 2.56 eV, as in HSE06. The band gap in HSE06 is 2.52 eV, and without phonons nothing is absorbed between the two.", "The transition across r²SCAN+U's least direct gap, at the zone-boundary point k = (0, 0.5, 0.5), is forbidden or nearly so: its Kane energy 2|p|²/m is under 0.01 eV. No transition at that point up to 3.0 eV higher has a mean Kane energy of 1 eV.", "Some polarisation reaches 1 per μm at 2.56 eV, and at 2.79 eV all of them do, a spread of 0.23 eV. The first polarisation lies at 13° from b and the last at 39° from c, 80° apart.", "Up to 10 eV, the mean ε₂, smoothed by 0.1 eV, has peaks of 2.2 at 2.9 eV, 0.91 at 6.8 eV and 1.1 at 8.8 eV.", "The mean index rises by 0.2015 from 656 to 486 nm, for an Abbe number of 3.6, which doesn't count, since the crystal absorbs at or near those wavelengths.", "Sunlight (AM1.5G) offers 5.9 mA/cm² above the band gap of 2.52 eV, of which a film 500 nm thick on a mirror, with no reflection at its front, absorbs 4.9. With only the radiative loss of a perfect absorber with that gap, a film's efficiency would be 10.0%.", "The remaining notes are on the crystal's structure and ground state.", "The crystal's relaxation began in space group C2/c with 30 atoms in the primitive cell, and didn't keep that symmetry."]}, "run_times": {"this_property": ["HSE06 single point with band energies (30 atoms, 3×3×3 k-mesh, bands at 8 k-points, spin-polarised): 69 s on 32 vCPUs (Intel Xeon).", "r²SCAN+U single point with independent-particle optics (30 atoms, 100 k-points, 230 bands, k·p interpolation between the k-points, spin-polarised): 2.2 min on 16 vCPUs (AMD EPYC).", "r²SCAN+U single point with independent-particle optics (30 atoms, 100 k-points, 1 k-point for the optics, 60 empty bands, spin-polarised): 86 s on 16 vCPUs (AMD EPYC).", "Together these used 94 vCPU-minutes."]}}